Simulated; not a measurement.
{"formula": "CaNi5Ga2", "space_group": "Immm", "property": "electric field gradients and quadrupole couplings", "method": {"name": "r²SCAN", "program": "our DFT code", "known_error": "In our tests on 74 crystals, 83 quadrupole couplings of various elements lay typically 10% from the measured ones, and within 25% four times in five, though small ones can be far off."}, "notes": ["The gradients are for atoms at rest. Vzz is the tensor's principal value of largest size. A coupling is the size of eQVzz/h, for the isotope's tabulated quadrupole moment Q (Stone, IAEA, INDC(NDS)-0833, 2021). A site's number counts its element's sites in the structure's order."], "caution": "Some of these results are doubtful; see the notes after them.", "structure": {"cell": {"a": 3.644, "b": 6.595, "c": 9.314}, "sites": [["Ca", "2a", 0, 0, 0], ["Ni", "2d", 0.5, 0, 0.5], ["Ni", "8l", 0, 0.1845, 0.3629], ["Ga", "4j", 0.5, 0, 0.2533]], "relaxed_in": "r²SCAN", "starting_structure": "a calculated one from the Alexandria database"}, "values": {"sites": {"Ca": {"Vzz_1e21_V_per_m2": -1.35, "asymmetry": 0.84, "isotope": "43Ca", "quadrupole_coupling_size_MHz": 1.34, "highest_NQR_line_MHz": 0.265}, "Ni1": {"Vzz_1e21_V_per_m2": -1.16, "asymmetry": 0.57, "isotope": "61Ni", "quadrupole_coupling_size_MHz": 4.53, "highest_NQR_line_MHz": 2.38}, "Ni2": {"Vzz_1e21_V_per_m2": 0.58, "asymmetry": 0.58, "isotope": "61Ni", "quadrupole_coupling_size_MHz": 2.29, "highest_NQR_line_MHz": 1.21}, "Ga": {"Vzz_1e21_V_per_m2": 3.67, "asymmetry": 0.52, "Vzz_axis": "along a", "isotope": "69Ga", "quadrupole_coupling_size_MHz": 15.2, "highest_NQR_line_MHz": 7.93}}}, "ground_state": {"method": "r²SCAN", "program": "our DFT code", "energy_above_hull_meV_per_atom": 122, "magnetic_order": "none"}, "notes_on_the_results": {"notes": ["By Löwdin's projections, Ga's p orbital along the axis of Vzz holds 0.80 electrons, and the two across it 0.90 each on average. These counts move charge from anions to cations, so they compare only between sites with like neighbours, and to about 0.03 electron. In our tests an imbalance of under 0.2 electron followed the gradient poorly.", "The gradient at Ni1 and Ni2 is less sure than the known error says. In our repeats of gradients over 0.3 × 10²¹ V/m² that passed our other checks, our DFT code's and VASP's sizes differed by over a quarter at 17 of 48 sites of Ni and 12 of 44 of Ir, against 4% of all others.", "At Ca, Ni1 and Ni2, a coarser mesh of k-points may change the gradient by up to a quarter, or by 0.04 × 10²¹ V/m² where it is small.", "Where the asymmetry is near 1, Vzz's sign and axis say little."]}, "run_times": {"this_property": ["Our DFT code, r²SCAN single point with electric field gradients, 2 runs (8 atoms): 11 s (1,728 k-points) and 23 s (3,645 k-points) on 16 vCPUs (AMD EPYC).", "Our DFT code, r²SCAN single point (8 atoms, 864 k-points): 39 s on 4 vCPUs (AMD EPYC).", "Together these used 12 vCPU-minutes."]}}